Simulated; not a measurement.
{"step": "Al(N(CH3)2)2(CH3)* → Al(N(CH3)2)2* + CH3*", "face": "Al₃Ti(110)", "about": "Part of a network of reactions for the thermal atomic layer deposition of Al3Ti on itself. The slab was cut from the crystal at rev-vdW-DF2's lattice (a = 3.833, c = 8.610 Å), and is 8.1 Å thick, with its lowest 57% of atoms held and Al outermost. In rev-vdW-DF2 it had the lowest surface energy of 23 endings of 9 low-index faces that aren't polar, each in its smallest cell, at chemical potentials midway between those of the film's equilibria with its two neighbouring solids. In rev-vdW-DF2's tests of this slab with Cl, CO and an adatom, a finer k-mesh than the energies' moved an energy of adsorption by up to 0.03 eV (1.9%), a wider cell (where the site was the same) by 0.007 eV (0.5%), and more held layers by 0.07 eV (4.5%), where the percentages are of those energies' mean size.", "method": "Plane-wave PAW DFT in our DFT code. rev-vdW-DF2 made the structures and vibrations, from starts that learned potentials proposed, and r²SCAN+rVV10, optB88-vdW and RPBE are single points on those structures. optB88-vdW is close kin to rev-vdW-DF2, so their agreement shows little, and RPBE has no dispersion, so it binds large fragments too weakly. A star marks what is adsorbed. Each fragment is alone in its cell on a clean face, where a film that grows is crowded and rough. Energies are electronic, with no zero-point energy unless they say so. The slab is Al66Ti18, with its lowest 48 atoms held, in a cell of 1.40 nm² by 25 Å, with a dipole correction. Its k-mesh is 2×2 shifted for structures and 3×3 shifted for energies, which are extrapolated from a Gaussian smearing of 0.2 eV. Each energy had a search for lower electronic states. rev-vdW-DF2's also tested for a magnet, and the other methods have spin only where it found one. Wavenumbers are with the slab held still, so by the reduced mass the stretch of a bond to one of its atoms is too low, by up to about half where that atom is much the lighter. Reactants and products are each at their lowest found, and apart, from runs that aren't among those timed here. Free molecules and solids were relaxed in rev-vdW-DF2 too, in cells and meshes of their own, and each method has one cutoff for them and the slab. Atoms count as bonded within 1.22 times the sum of their covalent radii plus 0.1 Å, and hollows of different stacking aren't told apart.", "search": "The learned potential PET-MAD began 18 scans and 40 guesses with the bonds half made, and refined the lowest, which it also tried at 24 other places. Another learned potential climbed from 32 copies of the lowest tops. DFT tried 2 of the lowest paths, and a lower one may exist. Moves between sites and conformers are taken to be faster than the step. One calculator jumped between all these structures, which is the likely cause of any warning on its trajectory's energy.", "known_errors": ["Against 15 barriers of small molecules on Ru, Rh, Ir and NiAl, derived from measurements (three are those of functionals that match molecular beams, one of them RPBE), the mean absolute error was 0.41 eV (46% of the mean size) in rev-vdW-DF2, 0.50 (55%) in r²SCAN+rVV10, 0.35 (39%) in optB88-vdW and 0.16 (18%) in RPBE. On average rev-vdW-DF2 put the 7 from the gas 0.56 eV (77%) too low, the 5 splittings on the surface 0.29 eV (31%) too low and the 3 recombinations 0.28 eV (22%) too high. In rev-vdW-DF2, 29 differences between them of over 0.2 eV (0.87 on average) were 58% off, and 86% had the right sign. So rev-vdW-DF2 missed our pass mark (0.2 eV and 25%, with differences under 50% off and 85% right in sign). RPBE met it. Trends between faces are barely tested. No measured case had a halogen, a precursor or a large ligand, or was on Mo or a silicide.", "In all 26 whole reactions that were checked against tabulated enthalpies (of metal halides, carbonyls and RuO₄), all four methods put the way from the gaseous precursor to the film too far uphill, by a mean 1.6 to 1.9 eV a molecule (47% to 57% of the mean size). Their spread doesn't show this error, and how it's shared among the steps is unknown.", "A random 162 steps were searched again on PET-MAD alone, about three times as hard and from another seed. In rev-vdW-DF2 its top was over 0.1 eV lower (about 14% of a typical barrier) in 24, and that much higher in 11. Only 10 of the lower ones were converged saddles that lead to the products, and those were at most 0.5 eV lower.", "As a test of the program alone, VASP made r²SCAN+rVV10 single points on the same structures for 1099 steps of smaller fragments without spin. Its barriers differed from our DFT code's by a mean 0.004 eV (0.6% of their mean size), and by at most 0.03."], "outcome": "The top is a saddle that was converged on DFT's forces, with a negative curvature along its mode. DFT relaxations from its two sides gave the structures before and after it. Those could stop at 0.05 eV/Å, so either may be a shelf and no true minimum.", "top_above_the_reactants_eV": {"rev-vdW-DF2": 0.72, "r²SCAN+rVV10": 0.73, "optB88-vdW": 0.78, "RPBE": 0.68, "range": "0.10 eV, 14% of their mean size (0.06 eV without RPBE)"}, "top_above_the_free_molecule_eV": {"rev-vdW-DF2": -1.89, "r²SCAN+rVV10": -2.07, "optB88-vdW": -1.86, "RPBE": -0.42, "range": "1.65 eV, 106% of their mean size (0.21 eV without RPBE)", "signs": "agree"}, "reaction_energy_eV": {"rev-vdW-DF2": 0.33, "r²SCAN+rVV10": 0.41, "optB88-vdW": 0.36, "RPBE": 0.11, "range": "0.30 eV, 99% of their mean size (0.08 eV without RPBE)", "signs": "agree"}, "rates": {"about": "By transition-state theory, at kT/h over the highest in free energy of the top and the two sides, with no tunnelling, diffusion or count of equivalent paths. Where two fragments meet, a constant is per site, and is to be multiplied by both coverages. The adsorbate's atoms vibrate harmonically on a rigid slab, with imaginary modes and those under 50 cm⁻¹ raised to that, which understates the entropy of what is loosely bound.", "°C": [200, 300, 400], "forward": {"rev-vdW-DF2_zero_point_change_to_the_top_eV": -0.07, "rev-vdW-DF2_prefactor_over_the_top_at_300_°C_per_s": "2.5e+13", "log10_rate_constant_per_s": {"rev-vdW-DF2": [6.4, 7.7, 8.6], "r²SCAN+rVV10": [6.3, 7.6, 8.5], "optB88-vdW": [5.7, 7.1, 8.1], "RPBE": [6.9, 8.1, 8.9], "range": [1.2, 1.0, 0.8], "range_without_RPBE": [0.7, 0.6, 0.5]}}, "backward": {"rev-vdW-DF2_zero_point_change_to_the_top_eV": -0.02, "rev-vdW-DF2_prefactor_over_the_top_at_300_°C_per_s": "1.0e+12", "log10_rate_constant_per_s": {"rev-vdW-DF2": [8.1, 8.8, 9.3], "r²SCAN+rVV10": [8.8, 9.4, 9.8], "optB88-vdW": [7.7, 8.5, 9.0], "RPBE": [6.2, 7.3, 8.0], "range": [2.6, 2.1, 1.8], "range_without_RPBE": [1.1, 0.9, 0.8]}}, "from_the_gas": {"about": "Of an ideal gas that is trapped at every collision, and then either leaves or takes this step, on 15 sites a nm².", "collisions_per_site_and_s_at_10_Pa": [7100.0, 6400.0, 5900.0], "log10_chance_per_collision": {"rev-vdW-DF2": [0.0, 0.0, 0.0], "r²SCAN+rVV10": [0.0, 0.0, 0.0], "optB88-vdW": [0.0, 0.0, 0.0], "RPBE": [-2.5, -3.2, -3.6], "range": [2.5, 3.2, 3.6], "range_without_RPBE": [0.0, 0.0, 0.0]}}}, "in_rev-vdW-DF2": {"apart": {"Al(N(CH3)2)2(CH3)*": "Al to 4 Al and 1 Ti; N to 1 Al (×2)", "Al(N(CH3)2)2*": "Al to 4 Al and 1 Ti; N to 1 Al (×2)", "CH3*": "C to 1 Al"}, "along_the_path": {"before": {"eV_against_the_top_on_the_structures_mesh": -0.37, "parting_Al1–C2_Å": 2.03, "bonded": "Al to 3 Al and 1 Ti; N to 1 Al (×2)"}, "top": {"eV_against_the_top_on_the_structures_mesh": 0.0, "parting_Al1–C2_Å": 3.92, "bonded": "Al to 4 Al and 1 Ti; C to 2 Al; N to 1 Al (×2)"}, "after": {"eV_against_the_top_on_the_structures_mesh": -0.43, "parting_Al1–C2_Å": 4.98, "bonded": "Al to 4 Al and 1 Ti; C to 1 Al; N to 1 Al (×2)"}}, "at_the_top": {"bonds_to_the_slab_Å": {"Al1–Ti(s)": [2.56], "Al1–Al(s)": [2.76, 2.77, 2.83, 2.9], "C2–Al(s)": [2.18, 2.38], "N10–Al(s)": [2.14], "N19–Al(s)": [2.13]}, "own_bonds_Å": {"Al1–N10": 1.95, "C6–N10": 1.48, "N10–C11": 1.48, "Al1–N19": 1.96, "C15–N19": 1.48, "N19–C20": 1.48}, "bader_charge_e": -1.56, "bader_charges_e": {"Al1": 1.05, "C2": -0.84, "C6": 0.28, "N10": -1.48, "C11": 0.3, "C15": 0.29, "N19": -1.49, "C20": 0.29}, "work_function_eV": {"clean": 4.3, "with_it": 3.32}, "d_band_centre_of_the_bonded_atoms_when_clean_eV": 1.23, "largest_move_of_a_slab_atom_Å": 0.21, "wavenumbers_cm-1": "80i 62 87 90 102 104 125 133 175 183 189 191 233 235 244 256 283 290 326 343 361 393 411 415 497 532 601 884 887 1019 1020 1072 1074 1094 1095 1133 1133 1150 1203 1204 1359 1380 1382 1382 1407 1410 1415 1419 1433 1436 1438 1440 1451 1455 2854 2879 2885 2887 2891 2931 2933 2942 2945 2949 2961 2979 2999 3012 3023", "structure_Å": "Al1 0.00 0.00 1.23; C2 2.90 2.58 1.77; H3 2.47 1.83 2.45; H4 2.40 3.55 1.91; H5 3.92 2.76 2.15; C6 -2.38 0.74 2.73; H7 -2.17 0.25 3.69; H8 -2.84 0.01 2.04; H9 -3.12 1.54 2.91; N10 -1.15 1.30 2.14; C11 -0.57 2.27 3.08; H12 -0.30 1.79 4.04; H13 0.33 2.73 2.66; H14 -1.29 3.08 3.29; C15 2.36 -0.92 2.79; H16 2.15 -0.40 3.74; H17 2.94 -0.27 2.13; H18 2.99 -1.80 3.03; N19 1.11 -1.34 2.13; C20 0.40 -2.31 3.00; H21 1.02 -3.21 3.16; H22 0.18 -1.86 3.99; H23 -0.54 -2.62 2.54; Ti(s) 0.05 0.05 -1.34; Al(s) -1.36 -2.10 -0.09; Al(s) 1.43 2.17 -0.06; Al(s) 1.44 -2.10 0.17; Al(s) -1.38 2.17 0.20; Al(s) 4.10 2.16 0.00"}}, "notes": ["No barrier was sought between the gas and its adsorbed state."], "run_times": ["a search for a fragment's poses with the learned potential PET-MAD (107 atoms): 781 s on 16 vCPUs (AMD EPYC).", "a search for a step's saddles with the learned potential PET-MAD (107 atoms): 1,375 s on 16 vCPUs (AMD EPYC).", "rev-vdW-DF2 search for a saddle and its ends in our DFT code, with the learned potential PET-MAD choosing the steps (107 atoms): 665 s on 16 vCPUs (AMD EPYC).", "rev-vdW-DF2 relaxation of a slab in our DFT code (84 atoms): 22 s on 16 vCPUs (AMD EPYC).", "rev-vdW-DF2 single point on a slab in our DFT code, with a search for lower electronic states, 3 runs (84 to 107 atoms): 16 to 228 s each on 16 vCPUs (AMD EPYC).", "r²SCAN+rVV10 single point on a slab in our DFT code, with a search for lower electronic states, 2 runs (84 to 107 atoms): 87 to 861 s each on 16 vCPUs (AMD EPYC, Intel Xeon).", "optB88-vdW single point on a slab in our DFT code, with a search for lower electronic states, 2 runs (84 to 107 atoms): 23 to 60 s each on 16 vCPUs (AMD EPYC).", "RPBE single point on a slab in our DFT code, with a search for lower electronic states, 2 runs (84 to 107 atoms): 21 to 122 s each on 16 vCPUs (AMD EPYC, Intel Xeon).", "searches for saddles and their ends with a learned potential, and not DFT (107 atoms): 24 s on one shared H100.", "rev-vdW-DF2 force constants of an adsorbate by finite differences in our DFT code, 4 runs (107 atoms): 363 to 548 s each on 16 vCPUs (AMD EPYC)."]}